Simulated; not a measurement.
{"material": "amorphous As₃₅Si₁₄Te₅₁", "family": "selector and phase-change alloys", "design": {"base": "Te", "second": "As", "second_percent": 35, "third": "Si", "third_percent": 14, "fourth": null, "fourth_percent": 0}, "nominal_atomic_percent": {"As": 35.0, "Si": 14.0, "Te": 51.0}, "method": "One cell of this glass, which learned potentials quenched from the melt and DFT then relaxed. One cell's values scatter about the glass's. The melts were cooled under a load, which was chosen to bring six trial glasses near their measured densities. So fast a quench leaves more disorder than a real glass has, and the composition may really crystallise or unmix. VASP then calculated the cells in r²SCAN+rVV10 at one k-point, without spin. A cell counts as relaxed if no force is over 0.15 eV/Å. A learned potential proposes how the ions follow a strain or a field, and directions in which it slides are pinned. That can leave one cell's modulus a fifth too high. The moduli are Voigt's averages, an upper bound. Neighbours are counted within 0.4 Å of the sum of their covalent radii but not across four-membered rings, and their means are over the atoms. The mean bond length averages each kind of bond's median. The formation energy is from the elements' crystals and molecules, whose runs had their own cutoff and k-meshes, with no correction. The electrons' responses are plain r²SCAN's. The spectrum is of independent electrons on a finer mesh, with the empty bands raised by HSE06's shift. Tauc's line is fitted where α is 100,000 to 400,000 per cm. The index is at 1550 nm, from that spectrum alone. The index leaves out the defects' absorption, below the Tauc gap or under 0.25 eV in r²SCAN. A nearly gapless cell's index can be a fifth from the others'.", "check_against_measurements": {"summary": "Against measurements on chalcogenide films and glasses, this method's mean error, and its root-mean-square error in a change, were: density 3% low and 4% (32 cases, and 1 with no value); Young's modulus 14% low and 20% (32 cases); index 7% high and 11% (18 cases); dielectric constant κ 4% high and 24% (8 cases, and 2 with no value); Tauc gap 22% low and 29% (27 cases). Over amorphous materials of all sorts, they were 1% high and 2% for 50 bond lengths, and 1% high and 13% for 53 coordination numbers. Between like materials the Tauc gap did no better than predicting no change. There were too few cases to judge dielectric constant κ. No formation energy or thermal conductivity was compared.", "properties": {"density": {"bar": "met", "least_change_taken_as_resolved": "10%"}, "Young's modulus": {"bar": "missed, with an error in a change of 20%, against a bar of 13% and 44% for predicting no change", "least_change_taken_as_resolved": "22%"}, "refractive index": {"bar": "missed, with an error in a change of 11%, against a bar of 3.5% and 22% for predicting no change", "least_change_taken_as_resolved": "13%"}, "mean bond length": {"bar": "missed, with an error in a change of 2.7% among films, against a bar of 2% and 22% for predicting no change", "least_change_taken_as_resolved": "4%"}, "mean coordination number": {"bar": "missed, with an error in a change of 13% (15% among films), against a bar of 10% and 69% for predicting no change", "least_change_taken_as_resolved": "17%"}}, "failed": {"Tauc gap, between like materials": "an error in a change of 29%, against a bar of 9% and 24% for predicting no change"}}, "atoms_in_the_cell": {"As": 34, "Si": 14, "Te": 50}, "density_g_per_cm3": 4.938, "youngs_modulus_gpa": 22.952, "mean_coordination": 2.714, "mean_bond_length_angstrom": 2.583, "formation_energy_ev_per_atom": 0.077, "refractive_index": 3.849, "tauc_gap_ev": 0.795, "bulk_modulus_gpa": 16.537, "shear_modulus_gpa": 9.045, "hse06_gap_between_levels_at_gamma_ev": 0.982, "failures": ["It gave no response to a field. The electrons didn't reach self-consistency."], "structure_from_the_learned_potential": {"cubic_cell_side_angstrom": 14.566, "positions_angstrom": {"As": [[7.235, 12.928, 12.836], [10.336, 10.876, 7.976], [13.836, 1.022, 6.068], [1.147, 0.027, 2.279], [8.06, 10.717, 3.323], [12.963, 12.463, 12.91], [7.626, 6.199, 10.579], [4.514, 8.812, 3.852], [13.586, 13.345, 3.715], [11.637, 7.337, 6.915], [5.918, 5.157, 13.941], [4.199, 12.004, 6.024], [9.169, 14.265, 9.585], [14.256, 8.326, 10.536], [13.66, 5.784, 1.754], [12.048, 0.543, 7.793], [5.69, 13.854, 9.462], [11.761, 2.966, 8.46], [3.787, 13.404, 10.98], [0.191, 4.522, 10.464], [0.765, 11.941, 4.856], [2.772, 10.023, 6.573], [3.425, 5.983, 2.364], [5.683, 2.713, 13.509], [4.171, 8.163, 1.456], [1.217, 3.971, 8.292], [5.489, 5.377, 3.593], [13.755, 3.361, 7.026], [7.261, 0.137, 11.099], [3.351, 14.552, 3.34], [5.441, 3.099, 2.596], [9.58, 11.204, 12.039], [1.103, 6.291, 7.448], [7.029, 8.613, 10.274]], "Si": [[3.684, 5.08, 0.191], [1.877, 8.428, 0.817], [5.583, 6.125, 11.811], [0.029, 12.003, 14.508], [10.639, 0.064, 5.896], [3.899, 2.144, 4.172], [9.078, 11.854, 9.744], [4.342, 11.162, 3.791], [6.882, 8.654, 3.781], [14.062, 9.928, 8.72], [9.578, 1.397, 13.075], [8.362, 9.148, 12.189], [7.25, 1.728, 5.884], [2.447, 13.526, 5.355]], "Te": [[13.357, 2.366, 10.693], [14.547, 2.368, 2.54], [4.69, 8.378, 7.476], [3.46, 6.158, 6.274], [9.375, 6.846, 12.467], [11.415, 2.697, 14.355], [2.878, 1.283, 10.729], [10.277, 8.497, 9.005], [2.047, 7.529, 9.607], [2.012, 6.604, 13.546], [12.8, 6.231, 9.86], [7.373, 6.689, 2.236], [1.502, 10.17, 13.582], [10.345, 4.095, 6.051], [13.442, 6.151, 13.733], [13.607, 9.064, 6.41], [8.212, 13.965, 6.207], [1.25, 14.203, 14.213], [4.714, 13.473, 13.454], [7.685, 2.098, 3.4], [10.99, 1.947, 4.239], [1.764, 11.094, 8.772], [12.295, 0.625, 1.416], [11.394, 12.418, 5.001], [1.485, 0.247, 7.304], [7.752, 8.178, 6.088], [10.305, 8.22, 4.807], [1.924, 3.608, 4.487], [8.038, 3.398, 7.544], [10.965, 14.553, 11.48], [6.123, 12.349, 2.504], [4.824, 8.54, 11.837], [9.258, 10.194, 1.079], [9.747, 4.302, 1.56], [8.346, 14.471, 0.137], [2.031, 11.23, 2.683], [6.596, 11.404, 9.225], [5.403, 2.583, 10.824], [13.274, 5.135, 5.208], [6.902, 9.666, 14.166], [3.089, 2.707, 14.27], [4.813, 1.661, 6.478], [11.96, 10.097, 12.385], [0.279, 12.946, 11.184], [13.051, 11.484, 1.875], [8.588, 3.347, 11.957], [11.224, 6.615, 0.96], [0.133, 8.017, 2.618], [12.572, 11.948, 9.05], [3.865, 4.956, 10.382]]}}, "structure_relaxed_by_dft": {"cubic_cell_side_angstrom": 14.635, "positions_angstrom": {"As": [[7.295, 13.066, 12.931], [10.431, 11.047, 8.001], [13.91, 1.06, 6.158], [1.067, 0.048, 2.248], [8.117, 10.673, 3.266], [13.137, 12.439, 12.801], [7.793, 6.198, 10.72], [4.506, 8.808, 3.886], [13.659, 13.408, 3.731], [11.62, 7.397, 7.053], [5.918, 5.173, 14.016], [4.207, 12.012, 5.988], [9.286, 14.358, 9.736], [14.486, 8.438, 10.691], [13.723, 5.896, 1.922], [12.115, 0.511, 7.887], [5.765, 13.833, 9.496], [11.77, 2.914, 8.601], [3.838, 13.432, 11.026], [0.27, 4.518, 10.631], [0.721, 11.871, 4.78], [2.799, 9.998, 6.47], [3.346, 5.961, 2.352], [5.633, 2.755, 13.505], [4.174, 8.145, 1.493], [1.275, 3.871, 8.471], [5.396, 5.316, 3.619], [13.833, 3.334, 7.231], [7.279, 0.146, 11.128], [3.29, 14.582, 3.321], [5.336, 3.059, 2.569], [9.723, 11.245, 12.16], [1.086, 6.192, 7.536], [7.145, 8.639, 10.264]], "Si": [[3.644, 5.135, 0.142], [1.889, 8.573, 0.912], [5.689, 6.156, 11.874], [0.058, 12.096, 14.526], [10.682, 0.082, 5.985], [3.83, 2.101, 4.191], [9.193, 11.924, 9.864], [4.364, 11.167, 3.757], [6.881, 8.645, 3.797], [14.19, 9.973, 8.823], [9.532, 1.551, 13.184], [8.441, 9.22, 12.207], [7.265, 1.849, 5.872], [2.383, 13.481, 5.306]], "Te": [[13.272, 2.505, 10.86], [14.602, 2.411, 2.463], [4.692, 8.314, 7.371], [3.385, 6.057, 6.208], [9.554, 6.958, 12.549], [11.384, 2.876, 14.463], [2.884, 1.213, 10.664], [10.404, 8.668, 9.088], [2.115, 7.573, 9.547], [1.959, 6.73, 13.639], [13.026, 6.322, 10.117], [7.316, 6.618, 2.284], [1.619, 10.27, 13.686], [10.504, 4.155, 5.88], [13.54, 6.226, 13.971], [13.738, 8.93, 6.569], [8.222, 14.179, 6.388], [1.297, 14.284, 14.223], [4.773, 13.606, 13.5], [7.6, 2.052, 3.333], [10.918, 1.91, 4.244], [1.883, 11.073, 8.692], [12.412, 0.683, 1.123], [11.359, 12.517, 4.973], [1.397, 0.072, 7.323], [7.736, 8.284, 6.146], [10.351, 8.344, 4.936], [1.824, 3.514, 4.629], [8.04, 3.652, 7.362], [10.975, 0.039, 11.746], [6.181, 12.306, 2.472], [4.914, 8.595, 11.777], [9.252, 10.193, 0.981], [9.752, 4.394, 1.669], [8.305, 0.047, 0.166], [2.084, 11.305, 2.589], [6.731, 11.387, 9.277], [5.383, 2.583, 10.807], [13.401, 5.071, 5.354], [6.86, 9.584, 14.141], [3.028, 2.792, 14.187], [4.831, 1.653, 6.471], [12.096, 10.051, 12.51], [0.55, 12.76, 11.232], [12.957, 11.798, 1.742], [8.452, 3.391, 11.925], [11.27, 6.711, 1.124], [0.122, 8.169, 2.693], [12.701, 12.018, 9.084], [3.996, 5.027, 10.368]]}}, "run_times": ["melt and quench on a learned NEP in LAMMPS, and an anneal on PET-MAD-S 1.6, 6 runs (98 to 102 atoms): 984 to 1,460 s each on 4 vCPUs (AMD EPYC).", "r²SCAN+rVV10 relaxation in VASP, 6 runs (98 to 102 atoms): 393 to 2,554 s each on 16 vCPUs (AMD EPYC, Intel Xeon).", "r²SCAN response to a field in VASP, with no result, 3 runs: 88 to 6,039 s each on 16 vCPUs (AMD EPYC, Intel Xeon).", "r²SCAN+rVV10 elastic constants in VASP, 6 runs (98 to 102 atoms): 950 to 1,432 s each on 16 vCPUs (AMD EPYC, Intel Xeon).", "HSE06 levels in VASP, 4 runs (98 to 102 atoms): 189 to 224 s each on 16 vCPUs (AMD EPYC, Intel Xeon).", "r²SCAN optical spectrum in VASP, 4 runs (98 to 102 atoms): 444 to 583 s each on 16 vCPUs (AMD EPYC, Intel Xeon).", "r²SCAN response to a field in VASP (102 atoms): 1,365 s on 16 vCPUs (Intel Xeon).", "r²SCAN+rVV10 force constants in VASP (102 atoms): 1,026 s on 16 vCPUs (Intel Xeon)."]}